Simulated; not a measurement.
{"material": "amorphous SiO₂/largely crystalline HfO₂ with an oxide layer of 50% Ga and 50% V", "family": "dipole layers between amorphous silica and largely crystalline hafnia", "design": {"dopant": "V", "codopant": "Ga", "share": 50}, "added_cations_1e14_per_cm2": {"Ga": 3.63, "V": 3.63}, "method": "Learned potentials made this structure. NEP89 quenched the two films, and PET-MAD relaxed them, and then, with every mass set to 25 u, melted the middle of the stack at 5000 K, held it at 3200 K for 4.5 ps, cooled it to 1400 K in 9 ps and then to 100 K, and relaxed it. r²SCAN at 500 eV (PAW, Γ point, dipole correction) then relaxed it for up to 12 steps, towards 0.12 eV/Å. Atoms tagged 0 stayed where the potentials put them, and those tagged 2 moved as one body. The undoped stacks' and crystalline oxides' values were calculated beforehand in the DFT code, with the same PAW files. A threshold shift is the vacuum step of a blank, which is the same stack with a layer of HfO₂, less this stack's.", "check_against_measurements": "This method missed its check: for six elements, differences between mean shifts were 0.32 V off, where 0.25 was allowed and predicting no change gives 0.44. That supports a large change's direction, and not its size. The other quantities are unchecked. No measured shift was compared for Ga. No measured shift was compared for V.", "limits": "There is no silicon channel, gate metal or fixed charge, and the layer was put at the interface by hand. The potentials have no explicit long-range electrostatics. PET-MAD's energies favour large dipoles more than r²SCAN's do, so it probably exaggerates differences between layers. The slab's free faces can set its gap. The melt's height is fixed by an assumed volume for each oxide, which the added thickness mostly repeats.", "note": "This is one small glass. Its step scatters from glass to glass by 0.6 to 1.2 V, depending on the layer, so only the mean of many is a prediction. A state's shares are as the DFT code divides it among the atoms, and another division would give other shares.", "zero_of_the_shifts": "The blank only adds HfO₂ to HfO₂, which should shift nothing, yet its vacuum step lies 0.26 ± 0.05 V from that of the stack with no layer, for an unknown cause. So the zero of these shifts is unsure by about that much, and those from the blank were mostly more negative than the measured ones. This layer's mean shift is negative from the blank and positive from the stack with no layer, so the calculation doesn't show which way it moves a threshold.", "threshold_shift_of_all_cells_V": {"mean": -0.063, "standard_error": 0.073, "cells": 124, "mean_from_the_stack_with_no_layer": 0.216}, "r2SCAN": {"vacuum_step_hafnia_less_silica_eV": -0.971, "slab_gap_eV": 2.215, "highest_filled_state_shares": {"Si": 0.0, "O": 0.95, "Hf": 0.05, "Ga": 0.0, "V": 0.0}, "lowest_empty_state_shares": {"Si": 0.0, "O": 0.25, "Hf": 0.02, "Ga": 0.01, "V": 0.73}, "threshold_shift_V": -0.942, "largest_force_left_eV_per_angstrom": 0.093, "dopants": {"Ga": {"effective_coordination_number": 4.12, "oxygen_bond_angstrom": 1.874, "share_of_its_oxygens_on_Si": 0.43, "share_of_its_oxygens_on_Hf": 0.5}, "V": {"effective_coordination_number": 4.0, "oxygen_bond_angstrom": 1.736, "share_of_its_oxygens_on_Si": 0.2, "share_of_its_oxygens_on_Hf": 0.47}}, "Si_O_Si_bridges": 41, "oxygens_on_one_Si": 14, "O_O_bonds": 0}, "structure_from_the_learned_potentials": {"cell_angstrom": [10.5, 10.5, 29.0], "elements": "Si Si O O O O Si Si O Si Si Si O O Si O O O O O Si Si Si O Si Si O O Si Si O Si O O O O O Si Si O O O O O O O O O O O Si O Si O O O Si O O O Si O O O O O O O O Si Si O O O O O O O O Hf Hf O Hf Hf O O Hf O O Hf Hf O O O Hf O O O O O O O Hf O O Hf Hf Hf Hf O O Hf Hf O O O Hf Hf O O O O O O Hf O O Hf Hf O O O O Hf O O Hf O O O Hf O Hf O O O Ga V Ga O O Ga O O O O O V O V O O O V O Ga O O", "tags": "010100010111011111010101011000001110111100011011101101011010000110011010122222112222222112211212121211111112222112212221112122121212211111221111111111111111111111111111", "positions_angstrom": [[0.085, 1.847, 6.137], [0.976, 8.033, 9.079], [5.733, 1.923, 8.799], [0.29, 1.796, 12.268], [9.48, 2.924, 5.505], [9.494, 8.159, 6.077], [8.336, 3.964, 6.132], [1.698, 8.808, 16.273], [6.788, 7.422, 5.847], [3.18, 3.475, 11.203], [6.939, 1.965, 9.869], [3.783, 1.716, 13.432], [6.843, 3.628, 5.558], [6.014, 7.236, 11.46], [4.71, 8.077, 11.071], [4.249, 4.524, 11.804], [4.827, 9.586, 11.59], [7.248, 9.73, 12.654], [8.656, 5.58, 6.028], [10.229, 6.499, 15.621], [0.212, 9.227, 6.428], [0.152, 3.191, 11.454], [4.4, 2.756, 8.404], [8.594, 8.356, 10.658], [8.275, 7.118, 6.508], [8.779, 7.114, 9.6], [8.064, 7.371, 13.065], [4.267, 8.167, 5.065], [3.259, 9.254, 5.816], [3.869, 7.798, 8.184], [1.657, 8.867, 5.704], [5.261, 3.991, 5.819], [9.624, 2.346, 16.906], [8.286, 5.775, 10.342], [1.617, 3.914, 11.396], [4.216, 2.88, 5.194], [1.98, 9.447, 12.95], [5.948, 0.067, 12.217], [6.68, 6.606, 12.77], [3.53, 3.31, 9.627], [1.594, 2.156, 5.588], [10.28, 0.24, 5.941], [2.362, 7.375, 8.612], [4.754, 8.035, 9.477], [8.504, 7.544, 18.219], [8.092, 7.309, 8.129], [8.321, 1.54, 9.149], [3.357, 1.993, 11.889], [7.23, 3.43, 10.51], [3.715, 9.208, 7.386], [8.079, 4.518, 11.327], [1.148, 8.647, 10.576], [5.203, 6.975, 5.744], [7.014, 5.011, 12.502], [8.313, 3.641, 7.713], [5.474, 0.817, 18.322], [1.054, 6.462, 14.688], [0.012, 2.103, 7.738], [10.35, 6.893, 9.235], [4.516, 6.73, 7.184], [3.172, 1.799, 5.865], [5.078, 5.465, 5.119], [3.427, 1.845, 7.476], [9.419, 4.072, 12.122], [10.1, 3.294, 9.899], [3.462, 0.288, 5.308], [4.916, 3.97, 7.431], [5.204, 0.89, 13.399], [6.504, 1.058, 11.098], [9.313, 2.744, 8.606], [8.49, 8.76, 12.265], [0.502, 9.185, 8.046], [4.081, 2.462, 16.643], [4.298, 4.35, 22.122], [1.822, 2.594, 23.88], [4.631, 6.099, 23.934], [9.881, 2.592, 23.934], [1.822, 6.097, 23.88], [0.98, 4.839, 17.628], [10.053, 6.479, 17.623], [3.188, 9.596, 22.407], [7.071, 9.598, 23.878], [5.776, 7.845, 23.508], [0.524, 4.342, 23.509], [4.298, 0.847, 22.123], [1.771, 7.847, 21.921], [0.524, 7.843, 23.508], [4.197, 5.734, 16.541], [0.498, 9.71, 19.695], [0.527, 0.843, 23.509], [8.439, 9.595, 22.406], [5.906, 3.826, 18.008], [2.925, 5.971, 20.239], [9.551, 0.844, 22.122], [4.285, 9.661, 18.647], [7.021, 7.843, 21.921], [5.692, 9.499, 20.071], [1.822, 9.595, 23.88], [8.223, 9.781, 16.459], [7.072, 6.098, 23.881], [9.849, 9.416, 12.803], [0.809, 9.942, 15.549], [7.041, 4.355, 19.787], [2.899, 0.918, 18.404], [5.748, 2.597, 20.22], [1.55, 8.033, 19.75], [1.57, 4.506, 19.675], [3.187, 6.099, 22.407], [5.774, 0.846, 23.509], [4.63, 9.596, 23.933], [7.069, 2.595, 23.878], [0.468, 0.342, 13.699], [7.209, 7.857, 19.745], [9.882, 6.093, 23.932], [1.771, 4.346, 21.924], [3.268, 7.844, 18.582], [8.438, 2.593, 22.408], [8.438, 6.094, 22.406], [4.628, 2.599, 23.935], [3.07, 9.67, 16.664], [2.833, 2.643, 20.306], [8.685, 4.299, 18.395], [9.548, 4.342, 22.123], [0.369, 2.589, 19.389], [3.188, 2.598, 22.406], [7.021, 0.845, 21.922], [0.896, 6.888, 13.075], [5.773, 4.347, 23.51], [4.342, 2.492, 18.826], [7.018, 4.347, 21.924], [5.826, 6.092, 19.579], [1.771, 0.848, 21.922], [9.549, 7.845, 22.119], [4.197, 6.096, 18.538], [5.418, 6.399, 13.794], [0.439, 6.314, 19.584], [6.904, 0.727, 19.848], [8.27, 2.597, 20.247], [4.3, 7.848, 22.12], [9.881, 9.593, 23.933], [1.537, 0.85, 19.883], [7.24, 6.874, 15.988], [2.418, 4.056, 16.35], [8.175, 9.605, 20.295], [3.214, 4.253, 18.416], [9.321, 1.012, 14.732], [5.814, 3.043, 16.293], [9.273, 2.67, 18.541], [5.129, 4.409, 13.383], [8.215, 1.174, 18.282], [5.883, 8.296, 17.941], [5.719, 5.992, 15.598], [0.918, 8.062, 17.564], [5.868, 9.041, 15.428], [1.536, 2.362, 16.291], [6.177, 4.288, 15.016], [1.771, 5.03, 14.76], [6.932, 8.512, 16.482], [3.326, 7.447, 11.67], [8.484, 1.004, 16.207], [7.004, 1.705, 15.878], [2.971, 9.694, 20.284], [2.626, 0.966, 14.286], [1.756, 8.08, 12.117], [4.029, 3.142, 14.163], [2.726, 0.996, 16.238], [8.139, 6.05, 20.373], [2.087, 7.599, 15.267]]}, "structure_after_r2SCAN": {"cell_angstrom": [10.5, 10.5, 29.0], "elements": "Si Si O O O O Si Si O Si Si Si O O Si O O O O O Si Si Si O Si Si O O Si Si O Si O O O O O Si Si O O O O O O O O O O O Si O Si O O O Si O O O Si O O O O O O O O Si Si O O O O O O O O Hf Hf O Hf Hf O O Hf O O Hf Hf O O O Hf O O O O O O O Hf O O Hf Hf Hf Hf O O Hf Hf O O O Hf Hf O O O O O O Hf O O Hf Hf O O O O Hf O O Hf O O O Hf O Hf O O O Ga V Ga O O Ga O O O O O V O V O O O V O Ga O O", "tags": "010100010111011111010101011000001110111100011011101101011010000110011010122222112222222112211212121211111112222112212221112122121212211111221111111111111111111111111111", "positions_angstrom": [[0.085, 1.847, 6.137], [0.987, 8.046, 9.086], [5.733, 1.923, 8.799], [0.324, 1.864, 12.25], [9.48, 2.924, 5.505], [9.494, 8.159, 6.077], [8.336, 3.964, 6.132], [1.772, 8.972, 16.288], [6.788, 7.422, 5.847], [3.188, 3.55, 11.195], [6.936, 2.005, 9.871], [3.801, 1.825, 13.441], [6.843, 3.628, 5.558], [6.042, 7.309, 11.433], [4.728, 8.146, 11.069], [4.25, 4.606, 11.797], [4.845, 9.651, 11.595], [7.265, 9.8, 12.647], [8.656, 5.58, 6.028], [10.358, 6.618, 15.688], [0.212, 9.227, 6.428], [0.166, 3.252, 11.434], [4.4, 2.756, 8.404], [8.606, 8.425, 10.636], [8.275, 7.118, 6.508], [8.786, 7.162, 9.598], [8.103, 7.442, 13.032], [4.267, 8.167, 5.065], [3.259, 9.254, 5.816], [3.869, 7.798, 8.184], [1.657, 8.867, 5.704], [5.261, 3.991, 5.819], [9.75, 2.602, 16.857], [8.285, 5.831, 10.338], [1.624, 3.989, 11.365], [4.216, 2.88, 5.194], [2.045, 9.571, 12.906], [5.955, 0.139, 12.237], [6.723, 6.678, 12.73], [3.55, 3.34, 9.627], [1.594, 2.156, 5.588], [10.28, 0.24, 5.941], [2.362, 7.375, 8.612], [4.74, 8.081, 9.476], [8.639, 7.757, 18.187], [8.092, 7.309, 8.129], [8.322, 1.554, 9.17], [3.365, 2.079, 11.901], [7.231, 3.486, 10.476], [3.715, 9.208, 7.386], [8.081, 4.566, 11.304], [1.168, 8.673, 10.578], [5.203, 6.975, 5.744], [7.02, 5.078, 12.468], [8.313, 3.641, 7.713], [5.694, 1.036, 18.334], [1.174, 6.606, 14.747], [0.012, 2.103, 7.738], [10.356, 6.916, 9.251], [4.516, 6.73, 7.184], [3.172, 1.799, 5.865], [5.078, 5.465, 5.119], [3.427, 1.845, 7.476], [9.422, 4.119, 12.095], [10.106, 3.32, 9.882], [3.462, 0.288, 5.308], [4.916, 3.97, 7.431], [5.205, 0.966, 13.414], [6.496, 1.145, 11.127], [9.313, 2.744, 8.606], [8.516, 8.841, 12.243], [0.502, 9.185, 8.046], [4.271, 2.642, 16.651], [4.494, 4.594, 22.116], [2.018, 2.838, 23.873], [4.827, 6.344, 23.927], [10.076, 2.836, 23.928], [2.018, 6.341, 23.874], [1.21, 5.053, 17.661], [10.174, 6.603, 17.686], [3.384, 9.84, 22.4], [7.266, 9.842, 23.872], [5.972, 8.089, 23.502], [0.72, 4.586, 23.503], [4.494, 1.092, 22.116], [1.966, 8.091, 21.915], [0.719, 8.087, 23.502], [4.36, 5.903, 16.539], [0.7, 9.95, 19.666], [0.722, 1.087, 23.503], [8.635, 9.839, 22.4], [6.168, 4.007, 17.981], [3.131, 6.218, 20.227], [9.746, 1.088, 22.115], [4.477, 9.886, 18.664], [7.217, 8.087, 21.915], [5.88, 9.726, 20.073], [2.018, 9.839, 23.873], [8.366, 9.951, 16.513], [7.268, 6.342, 23.875], [9.868, 9.513, 12.784], [0.82, 10.018, 15.521], [7.256, 4.595, 19.771], [3.14, 1.129, 18.43], [5.953, 2.844, 20.227], [1.724, 8.255, 19.731], [1.796, 4.732, 19.688], [3.383, 6.343, 22.401], [5.969, 1.09, 23.503], [4.826, 9.84, 23.927], [7.264, 2.839, 23.872], [0.508, 0.422, 13.69], [7.389, 8.087, 19.741], [10.077, 6.337, 23.925], [1.966, 4.59, 21.917], [3.446, 8.081, 18.56], [8.633, 2.837, 22.401], [8.634, 6.338, 22.4], [4.824, 2.843, 23.928], [3.116, 9.879, 16.678], [3.031, 2.877, 20.305], [8.952, 4.596, 18.394], [9.744, 4.586, 22.116], [0.575, 2.8, 19.352], [3.384, 2.842, 22.4], [7.216, 1.089, 21.916], [0.94, 7.026, 13.139], [5.969, 4.591, 23.504], [4.556, 2.717, 18.836], [7.214, 4.591, 21.917], [6.008, 6.296, 19.568], [1.967, 1.092, 21.915], [9.745, 8.089, 22.113], [4.385, 6.344, 18.527], [5.48, 6.511, 13.783], [0.628, 6.519, 19.62], [7.121, 0.96, 19.836], [8.488, 2.853, 20.206], [4.495, 8.092, 22.114], [10.076, 9.837, 23.927], [1.743, 1.073, 19.879], [7.383, 6.968, 16.027], [2.616, 4.25, 16.379], [8.366, 9.838, 20.276], [3.451, 4.478, 18.434], [9.436, 1.182, 14.748], [6.004, 3.196, 16.299], [9.496, 2.929, 18.504], [5.139, 4.522, 13.375], [8.444, 1.409, 18.274], [6.045, 8.474, 17.953], [5.87, 6.118, 15.57], [1.051, 8.225, 17.6], [6.058, 9.151, 15.439], [1.717, 2.561, 16.409], [6.252, 4.4, 14.967], [1.932, 5.196, 14.788], [7.113, 8.629, 16.506], [3.357, 7.514, 11.701], [8.622, 1.168, 16.238], [7.134, 1.825, 15.875], [3.159, 9.913, 20.287], [2.639, 1.105, 14.316], [1.796, 8.172, 12.131], [4.048, 3.258, 14.16], [2.879, 1.198, 16.265], [8.331, 6.292, 20.36], [2.202, 7.757, 15.299]]}, "run_times": ["melt and quench of 2 cells with the learned potential PET-MAD, 64 runs (168 atoms): 2,579 to 6,578 s each on 4 vCPUs (AMD EPYC, Intel Xeon).", "r²SCAN relaxation, 128 runs (168 atoms): 126 to 1,663 s each on 16 vCPUs (AMD EPYC, Intel Xeon).", "HSE06 single point, 4 runs (168 atoms): 616 to 1,709 s each on 16 vCPUs (AMD EPYC, Intel Xeon)."]}